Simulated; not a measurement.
{"material": "amorphous Ga₀.₈Zr₀.₂O₀.₉₇N₀.₄₂ on 4H-SiC", "family": "amorphous insulators on GaN and silicon carbide", "design": {"channel": "4H-SiC", "host": "Ga", "guest": "Zr", "share": 0.2, "nitrogen": 0.3}, "what": "band alignment of amorphous Ga₀.₈Zr₀.₂O₀.₉₇N₀.₄₂ on 4H-SiC(0001)", "method": "The line-up is the mean of 10 stacks in r²SCAN, and the insulator's edges are the median of 6 vibrating cells in dielectric-dependent PBE0. All were quenched with the learned potential PET-MAD. The channel's edges are HSE06's, with spin–orbit coupling. The code is our DFT code, but for the channel's lattice and spin–orbit shift and the permittivity, which are VASP's. The interfaces are abrupt, with no interlayer. A stack has a gap if r²SCAN gives it over 0.3 eV at its one k-point. The others are averaged in, and the barriers are unsound if they are the majority. The optical permittivity is from r²SCAN in VASP.", "check_against_measurements": {"summary": "Barriers for holes were compared with 18 photoemission values from three groups, mostly of simple oxides on GaN. A change of insulator within one group's values was 0.63 eV off, against 1.03 eV for predicting no change, but among the metal oxides alone it was hardly better than predicting no change. Barriers for electrons failed the same check (1.6 eV off, no better than no change), and oxynitrides, the interface's own dipole and the other properties are unchecked.", "properties": {"barrier for holes": {"bar": "missed, with an error in a change of 0.63 eV, where 0.5 was allowed and predicting no change gives 1.03", "least_change_taken_as_resolved": "0.65 eV"}}, "failed": {"barrier for electrons": "an error in a change of 1.63 eV, against a bar of 0.50 and 1.60 for predicting no change"}}, "known_limit": "Against 12 measured cases on GaN and SiC, ten of this method's conduction edges were within about 0.8 eV, as often high as low. MgO's was about 3 eV too low, and that of an oxide of Al and Ti 1.5 eV too high. So a change in the barrier for electrons between insulators was no better than predicting none.", "caveats": ["By our own rule, a cell is partly crystallised if its cations' strongest Bragg peak is over half a perfect crystal's. Glassy ones have 0.15 to 0.4 of it, and some lie between.", "The hybrid's gaps of these glasses can miss those of real films by about 2 eV either way. Silica's is 9.9 eV against a measured 8.9 (Afanas'ev and Stesmans, 2000), and MgO's barriers on GaN are 2.3 eV for holes and 0.1 for electrons, against a measured 1.2 and 2.8 (Supardan and colleagues, 2019)."], "percent_of_stacks_with_a_gap": 100.0, "channel_gap_ev": 3.137, "values": {"electron_barrier_ev": -0.796, "hole_barrier_ev": 1.364, "insulator_gap_ev": 3.705, "density_g_cm3": 5.062, "optical_permittivity": 4.237}, "standard_errors_of_sampling": {"electron_barrier_ev": 0.067, "hole_barrier_ev": 0.098, "insulator_gap_ev": 0.06, "density_g_cm3": 0.054, "optical_permittivity": 0.047}, "partly_crystallised_but_counted_with_the_rest": {"stacks": "0 of 10", "cells_of_the_glass": "0 of 6"}, "definitions": "The barrier for holes is the channel's valence edge less the insulator's, and that for electrons is the insulator's conduction edge less the channel's. By our own rule, the glass's valence edge passes over one filled level for every 20 anions, which in oxides usually puts it 0.2 to 0.7 eV under the highest, and with nitrogen can put it further. Its conduction edge passes over up to as many empty levels that are spread over fewer than ten atoms.", "run_times": ["r²SCAN and HSE06 on the channel's crystal in our DFT code (8 atoms): 8 s on 16 vCPUs (Intel Xeon).", "melt, quench and vibrations of the glass with PET-MAD, 6 runs (122 atoms): 2,583 to 2,715 s each on 4 vCPUs (AMD EPYC).", "r²SCAN relaxation of the glass in our DFT code, 6 runs (122 atoms): 161 to 732 s each on 16 vCPUs (AMD EPYC, Intel Xeon).", "levels of the glass in our DFT code, once with HSE06 and twice with dielectric-dependent PBE0, 6 runs (122 atoms): 351 to 738 s each on 16 vCPUs (AMD EPYC, Intel Xeon).", "melt and quench of the insulator on the channel with PET-MAD, 10 runs (298 atoms): 1,247 to 2,070 s each on 16 vCPUs (AMD EPYC, Intel Xeon).", "r²SCAN relaxation of the stack in our DFT code, 10 runs (394 atoms): 254 to 827 s each on 16 vCPUs (AMD EPYC, Intel Xeon)."]}